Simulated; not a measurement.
{"formula": "CaMn4Al8", "space_group": "I4/mmm", "property": "Bader charges", "method": {"name": "r²SCAN, with Bader's analysis of the density", "program": "our DFT code", "known_error": "In our tests on over 100 crystals, our DFT code's and VASP's mean charges of an element differed by 0.01 e in the median, and by about 0.3 e at most, in perchlorates, where our DFT code's match a calculation with all the electrons."}, "notes": ["Sites are numbered by element in the order of the structure's list, and are given only where an element's atoms differ by 0.05 e or more.", "A range is over the atoms of one site, which the magnetic order or its distortion makes unlike.", "A Bader charge is not an oxidation state: in a salt it's usually smaller, and in an alloy it also counts how the atoms share the space.", "Our own script averages the atoms' charges, and gives any maximum of the density on a bond between two like atoms of a non-metal or metalloid to those atoms.", "Electrons between the atoms, as in an electride, count as an atom's unless the density has a maximum there.", "The remaining notes are on the crystal's structure and ground state.", "r²SCAN can give a metal moments that are too large, or that the real one lacks, and can choose the wrong order."], "caution": "The crystal's structure or ground state is in some doubt; see the notes after the results.", "values": {"mean_charges_e": {"Ca": 1.32, "Mn": -0.84, "Al": 0.26}, "charges_of_unlike_sites_e": {"Mn": {"from": -0.88, "to": -0.81}, "Al1": {"from": 0.18, "to": 0.32}, "Al2": {"from": 0.18, "to": 0.34}}, "mean_basin_volumes_Å3": {"Ca": 13.2, "Mn": 17.9, "Al": 15.3}}, "structure": {"cell": {"a": 8.929, "c": 5.205}, "sites": [["Ca", "2a", 0, 0, 0], ["Mn", "8f", 0.25, 0.25, 0.25], ["Al", "8i", 0.3432, 0, 0], ["Al", "8j", 0.2719, 0.5, 0]], "relaxed_in": "r²SCAN", "starting_structure": "a calculated one from the Materials Project"}, "ground_state": {"method": "r²SCAN", "program": "our DFT code", "energy_above_hull_meV_per_atom": 16, "magnetic_order": "antiferromagnetic"}, "notes_on_the_results": {"notes": ["The remaining notes are on the crystal's structure and ground state.", "A non-collinear magnetic order, of which none was calculated, is likely to be lower.", "In its magnetic order, a distortion strains the crystal by up to 0.3% and shifts atoms by up to 0.05 Å, which is averaged out in the structure that is given."]}, "run_times": {"this_property": ["Our DFT code, r²SCAN single point with Bader charges (26 atoms, 324 k-points, spin-polarised): 5.9 min on 16 vCPUs (AMD EPYC)."]}}